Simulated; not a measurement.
{"formula": "CaPt3P", "space_group": "I4mm", "property": "Bader charges", "method": {"name": "r²SCAN, with Bader's analysis of the density", "program": "our DFT code", "known_error": "In our tests on over 100 crystals, our DFT code's and VASP's mean charges of an element differed by 0.01 e in the median, and by about 0.3 e at most, in perchlorates, where our DFT code's match a calculation with all the electrons."}, "notes": ["Sites are numbered by element in the order of the structure's list, and are given only where an element's atoms differ by 0.05 e or more.", "A Bader charge is not an oxidation state: in a salt it's usually smaller, and in an alloy it also counts how the atoms share the space.", "Our own script averages the atoms' charges, and gives any maximum of the density on a bond between two like atoms of a non-metal or metalloid to those atoms.", "Electrons between the atoms, as in an electride, count as an atom's unless the density has a maximum there.", "The values leave out spin–orbit coupling."], "caution": "The crystal's structure or ground state is in some doubt; see the notes after the results.", "values": {"mean_charges_e": {"Ca": 1.45, "Pt": -0.54, "P": 0.18}, "charges_of_unlike_sites_e": {"Pt1": -0.79, "Pt2": -0.42}, "mean_basin_volumes_Å3": {"Ca": 12.3, "Pt": 20.5, "P": 13.3}}, "structure": {"cell": {"a": 4.011, "c": 10.824}, "sites": [["Ca", "2a", 0, 0, 0], ["Pt", "2a", 0, 0, 0.4219], ["Pt", "4b", 0, 0.5, 0.2408], ["P", "2a", 0, 0, 0.6257]], "relaxed_in": "r²SCAN", "starting_structure": "a calculated one from the Alexandria database"}, "ground_state": {"method": "r²SCAN", "program": "our DFT code", "energy_above_hull_meV_per_atom": 20, "magnetic_order": "none"}, "notes_on_the_results": {"notes": ["The remaining notes are on the crystal's structure and ground state.", "The crystal lies 20 meV per atom above another structure of this formula, one built by analogy with a form of EuPt₃P, in space group P4/nmm."]}, "run_times": {"this_property": ["Our DFT code, r²SCAN single point with Bader charges (5 atoms, 972 k-points): 33 s on 4 vCPUs (Intel Xeon)."]}}